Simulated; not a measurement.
{"formula": "SmBO3", "space_group": "P-1", "property": "point defect", "of": {"defect": "Eu on Sm's site", "site": ["Sm", "2i", 0.4377, 0.2178, 0.8133]}, "method": {"name": "HSE06 supercell at one k-point, with the atoms held where r²SCAN left them after a search in PBEsol, and corrected for its size", "program": "VASP 6.6.1, with our DFT code for the band gap and the permittivities, and pydefect 0.10.1 for the correction", "known_error": "Levels of a 4f shell weren't checked against measurement, but in r²SCAN Eu's lay 1.1 and 2.9 eV nearer the valence band, in two crystals, than an empirical model of spectra puts them."}, "notes": ["VASP then ran HSE06 on four of the defect's structures and on the perfect cell, with the atoms held. Those are the states that were stable in r²SCAN or might become so, with any other spin that lay lowest in PBEsol but that neither of the two could hold, and the hybrid hasn't tested any other charge. The valence-band top is the perfect cell's highest level, moved by r²SCAN's step from its k-point to the true top, and the gap of 7.0 eV is HSE06's by our DFT code. The 4f electrons of Sm are held in the core, so any band edge, level or trapping that they would bring is left out.", "Each charge's spin was set by Hund's rule. An electron that might trap itself beside it wasn't sought. Only the nearest neighbours are listed, so longer bonds may be left out.", "The remaining notes are on the crystal's structure and ground state.", "A measured crystal that otherwise matches it is reported with a distortion to a lower symmetry, which the calculated one lacks.", "A real form can lie above another if it is made at high pressure or temperature. DFT can also misrank two forms, as r²SCAN puts rutile above anatase, and hcp Co above bcc.", "Sm is calculated as trivalent, with its 4f electrons held in the core, so their moment and levels are left out. Its PAW file is pslibrary's, regenerated with an added f projector that was set by agreement with VASP.", "Sm's empty 4f level may really lie below the conduction band, and narrow the gap.", "The gap in r²SCAN is usually too narrow, unless a real 4f level lies inside it."], "caution": "Some of these results are doubtful; see the notes after them.", "structure": {"cell": {"a": 6.234, "b": 6.487, "c": 6.492, "alpha": 93.09, "beta": 107.91, "gamma": 107.44}, "sites": [["Sm", "2i", 0.0589, 0.3455, 0.271], ["Sm", "2i", 0.4377, 0.2178, 0.8133], ["B", "2i", 0.0228, 0.7861, 0.2405], ["B", "2i", 0.4905, 0.2712, 0.2763], ["O", "2i", 0.0304, 0.0261, 0.7706], ["O", "2i", 0.0891, 0.3636, 0.6464], ["O", "2i", 0.1499, 0.717, 0.1281], ["O", "2i", 0.3752, 0.3845, 0.1279], ["O", "2i", 0.3781, 0.8343, 0.7971], ["O", "2i", 0.4541, 0.2661, 0.4708]], "relaxed_in": "r²SCAN", "starting_structure": "a measured one from the Crystallography Open Database"}, "values": {"host_band_gap_eV": 6.97, "stable_charges": [0, -1, -2], "transition_levels": [{"charges": "0/-1", "above_valence_band_eV": 4.11, "below_conduction_band_eV": 2.86}, {"charges": "-1/-2", "above_valence_band_eV": 6.68, "below_conduction_band_eV": 0.29}]}, "ground_state": {"method": "r²SCAN", "program": "our DFT code", "energy_above_hull_meV_per_atom": 10, "magnetic_order_without_4f_moments": "none"}, "notes_on_the_results": {"notes": ["Charges from +2 to −2 were calculated, in a supercell of 100 atoms whose images lie 10.3 Å apart. There, at one mean-value k-point, away from Γ, VASP relaxed 19 defect structures with PBEsol, and then, with r²SCAN, the best at each charge that the defect held. A relaxation stops, often at its first step in the second functional, once it is predicted to gain under 4 meV more in the first or 8 meV in the second, and that gain is counted. One that runs out of steps may have up to 50 meV left. The size correction (after Kumagai and Oba) uses a static permittivity of 9.7 to 14.3 by axis. Of two sites it is on the one that is lowest at a charge of 0, by 0.04 eV in PBEsol. Its other charges were started only there, and on another site its levels may differ.", "As the Fermi level rises through the gap, the defect's charge goes from 0 to −1, then −2. (0/−1) lies 4.11 eV above the valence-band top and 2.86 eV below the conduction-band bottom. (−1/−2) lies 6.68 eV above the valence-band top and 0.29 eV below the conduction-band bottom. No positive state was found to be stable in the gap (though the crossing (+1/0) lies only 0.06 eV inside the valence band).", "Counting from the valence-band top, the study from r²SCAN's energies, in the same gap, has (0/−1) at 3.95 eV; (−1/−2) at 6.61 eV.", "At a charge of 0, with six unpaired electrons and 99% of the atoms' spin on one Eu, it has 8 O at 2.28 to 2.61 Å and 1 B at 2.78 Å, where Sm had 8 O at 2.29 to 2.59 Å and 1 B at 2.78 Å. At a charge of −1, with seven unpaired electrons and 99% of the atoms' spin on one Eu, it has 8 O at 2.36 to 2.66 Å and 1 B at 2.81 Å, where Sm had 8 O at 2.29 to 2.59 Å and 1 B at 2.78 Å. At a charge of −2, with eight unpaired electrons and 92% of the atoms' spin on one Eu, it has 8 O at 2.37 to 2.70 Å and 1 B at 2.84 Å, where Sm had 8 O at 2.29 to 2.59 Å and 1 B at 2.78 Å.", "Where Eu has a partly filled d or f shell, its levels are less sure, since its structures and spins come from semilocal functionals, and a hybrid too can misplace such a shell. Spin–orbit coupling is left out, though it is strong in the f shell of Eu. That near the conduction-band bottom, and at so high a charge, (−1/−2) may not lie in the gap at all, given the error of the correction for the cell's size.", "In the study in r²SCAN, the last electron at a charge of −2 is bound hardly more deeply, if at all, than one that traps itself in the perfect crystal, which gains 0.92 eV with its self-interaction avoided. So it may belong or pass to the host, and that charge may not be stable. HSE06 often makes so wide a gap too narrow, by a few tenths of an eV or, in the widest, by over 2 eV, so levels may lie further from one edge or both than is given, and one just inside the true gap may be missed.", "The remaining notes are on the crystal's structure and ground state.", "The crystal's relaxation began in space group P1 with 20 atoms in the primitive cell, and ended within 0.03 Å of the higher symmetry of space group P-1.", "The crystal lies 10 meV per atom above another structure of this formula, one built by analogy with a form of GdBO₃, in space group C2/c."]}, "run_times": {"this_property": ["Our DFT code, r²SCAN single point (20 atoms, 48 k-points): 20 s on 4 vCPUs (Intel Xeon).", "Our DFT code, HSE06 single point with band energies (20 atoms, 3×3×3 k-mesh, bands at 4 k-points): 2.5 min on 16 vCPUs (Intel Xeon).", "Our DFT code, r²SCAN single point with band energies (20 atoms, 100 k-points, bands at 4 k-points): 6 s on 16 vCPUs (AMD EPYC).", "Our DFT code, r²SCAN DFPT Γ-point phonons, permittivity and Born charges with their ground state (20 atoms, 48 k-points): 15 min on 16 vCPUs (AMD EPYC).", "pydefect, finite-size charge corrections, 22 runs: 2 to 4 s each on 4 vCPUs, summing to 51 s.", "Its runs, timed or not, include those on the perfect crystal, and the semilocal search for the defect's structures."]}}